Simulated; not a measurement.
{"formula": "RbTaO3", "space_group": "C2/m", "property": "point defect", "of": {"defect": "Ti on Ta's site", "site": ["Ta", "4h", 0, 0.1894, 0.5]}, "method": {"name": "HSE06 supercell at one k-point, with the atoms held where r²SCAN left them after a search in PBEsol, and corrected for its size", "program": "VASP 6.6.1, with our DFT code for the band gap and the permittivities, and pydefect 0.10.1 for the correction", "known_error": "Only two deep acceptors' levels were checked, which were 0.06 and 0.13 eV deeper than measured; it binds localised holes less deeply than our study in r²SCAN, by up to 2 eV in the widest gaps."}, "notes": ["Where Ti has a partly filled d or f shell, its levels are less sure, since its structures and spins come from semilocal functionals, and a hybrid too can misplace such a shell.", "Only the nearest neighbours are listed, so longer bonds may be left out.", "The remaining notes are on the crystal's structure and ground state.", "In a wide-gap oxide of Ti, V, Nb, Ta, Mo or W, the gap in r²SCAN is typically 0 to 15% below the measured edge of absorption, by our tests."], "caution": "Some of these results are doubtful; see the notes after them.", "structure": {"cell": {"a": 9.614, "b": 8.52, "c": 8.169, "beta": 95.06}, "sites": [["Rb", "4g", 0, 0.234, 0], ["Rb", "4i", 0.3382, 0, 0.2608], ["Ta", "4h", 0, 0.1894, 0.5], ["Ta", "4i", 0.2604, 0, 0.6959], ["O", "4i", 0.1227, 0, 0.448], ["O", "4i", 0.3315, 0, 0.909], ["O", "8j", 0.1135, 0.34, 0.3977], ["O", "8j", 0.1197, 0.1672, 0.7111]], "relaxed_in": "r²SCAN", "starting_structure": "a measured one from the Crystallography Open Database"}, "values": {"host_band_gap_eV": 5.13, "stable_charges": null, "transition_levels": [{"charges": "+2/-1", "above_valence_band_eV": null, "below_conduction_band_eV": null}, {"charges": "-1/-2", "above_valence_band_eV": 4.66, "below_conduction_band_eV": 0.47}]}, "ground_state": {"method": "r²SCAN", "program": "our DFT code", "energy_above_hull_meV_per_atom": 0, "magnetic_order": "none"}, "notes_on_the_results": {"notes": ["Charges from +3 to −2 were calculated, in a supercell of 60 atoms whose images lie 9.6 Å apart. There, at one mean-value k-point, away from Γ, VASP relaxed 18 defect structures with PBEsol, and then, with r²SCAN, the best at each charge that the defect held. A relaxation stops, often at its first step in the second functional, once it is predicted to gain under 4 meV more in the first or 8 meV in the second, and that gain is counted. One that runs out of steps may have up to 50 meV left. The size correction (after Kumagai and Oba) uses a static permittivity of 8 to 22 by axis. Of two sites it is on the one that is lowest at a charge of −1, by 0.01 eV in PBEsol. Its other charges were started only there, and on another site its levels may differ.", "VASP then ran HSE06 on six of the defect's structures and on the perfect cell, with the atoms held. Those are the states that were stable in r²SCAN or might become so, with any other spin that lay lowest in PBEsol but that neither of the two could hold, and the hybrid hasn't tested any other charge. The valence-band top is the perfect cell's highest level, moved by r²SCAN's step from its k-point to the true top, and the gap of 5.1 eV is HSE06's by our DFT code. These values leave out spin–orbit coupling, which narrows the ground state's gap by 0.03 eV.", "The study in r²SCAN has these doubts. The closed shell at a charge of +1 came out unstable beside a stable open one, from whose structure it wasn't started. So a lower form or spin of it may have been missed, and its energy and levels aren't settled. By this method a hole also traps itself in the perfect crystal, by 0.85 eV, so no more than the rest of its depth binds it to the defect. The hybrid ran only on its structures, so a level beside a charge of +1 isn't settled here either.", "As the Fermi level rises through the gap, the defect's charge seems to go from +2 to −1, then −2. (+2/−1) isn't settled, and came out 1.07 eV above the valence-band top and 4.06 eV below the conduction-band bottom. It takes more than one electron at once (negative U), and there the charge +1 lies 0.16 eV higher and 0 lies 0.01 eV higher. (−1/−2) lies 4.66 eV above the valence-band top and 0.47 eV below the conduction-band bottom.", "Counting from the valence-band top, the study from r²SCAN's energies, in the same gap, has (+2/0) unsettled at 0.77 eV; (0/−1) at 1.29 eV; (−1/−2) at 4.78 eV. That study's energy at a charge of 0 isn't plain r²SCAN's, whose self-interaction tends to spread a carrier. The trapped hole's energy is taken from its orbital, as calculated in the same structure without that carrier. Not all of that study's levels are settled.", "At a charge of −1, it has 6 O at 1.90 to 2.07 Å, where Ta had 6 O at 1.92 to 2.06 Å. At a charge of −2, with one unpaired electron and 78% of the atoms' spin on one Ti, it has 6 O at 1.97 to 2.13 Å, where Ta had 6 O at 1.92 to 2.06 Å. At a charge of +2, with one unpaired electron and 91% of the atoms' spin on two O, it has 5 O at 1.82 to 2.08 Å, where Ta had 6 O at 1.92 to 2.06 Å (of which 1 O is now 2.22 Å away), and lies 0.4 Å off the site, and one O atom has moved 1.7 Å off its site, and two O have formed a bond of 1.35 Å.", "At a charge of +2, HSE06 leaves a force of 1.4 eV/Å, net of any in the perfect cell, on an atom, so that state might gain up to some tenths of an eV by relaxing. With self-interaction taken out, the study in r²SCAN traps a hole 1.29 eV from the valence-band top, at a charge of 0. Methods can differ by half an eV or more on such a carrier, even on one structure.", "In the study in r²SCAN, the last electron at a charge of −2 is bound hardly more deeply, if at all, than one that traps itself in the perfect crystal, which gains 0.36 eV with its self-interaction avoided. So it may belong or pass to the host, and that charge may not be stable. In such a compound of Ta, HSE06's gap may be too wide as well as too narrow, and the levels' depths err with it."]}, "run_times": {"this_property": ["Our DFT code, r²SCAN single point (20 atoms, 32 k-points): 14 s on 4 vCPUs (Intel Xeon 6975P-C).", "Our DFT code, HSE06 single point with band energies (20 atoms, 18 k-points, bands at 4 k-points): 80 s on 16 vCPUs (AMD EPYC).", "Our DFT code, r²SCAN single point with band energies (20 atoms, 75 k-points, bands at 4 k-points): 17 s on 4 vCPUs (Intel Xeon Platinum 8488C).", "Our DFT code, r²SCAN DFPT Γ-point phonons, permittivity and Born charges with their ground state (20 atoms, 32 k-points, further k-points of its own for the field's response): 31 s on 16 vCPUs (AMD EPYC).", "pydefect, finite-size charge corrections, 32 runs: 2 to 3 s each on 4 vCPUs, summing to 76 s.", "Its runs, timed or not, include those on the perfect crystal, and the semilocal search for the defect's structures."]}}